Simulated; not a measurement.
{"formula": "Pd3Ag2S", "space_group": "P4_132", "property": "optical response and colour of a metal", "method": {"name": "r²SCAN", "program": "dft", "known_error": "In our tests on 21 metals, its reflectance near 633 nm missed the measured one by 4 percentage points in the median, but by 19 to 28 in copper, TiN and AuAl₂, and in an earlier test by 38 in VN."}, "notes": ["The spectrum is that of independent particles, without local fields or spin–orbit coupling. The free electrons' damping isn't calculated, but taken as 0.1 eV. The transitions between bands are smeared by 0.1 eV, and their lifetimes, which would smooth peaks and dips, are left out.", "A reflectance is a flat surface's at normal incidence, and the colour is that of its mirror reflection in daylight. They and ε are means over polarisations. The film is free-standing and has that mean ε, and the sunlight is AM1.5G. The sphere is far smaller than the wavelength, and a value for a range is a mean over photon energy.", "r²SCAN puts the filled d bands of Ag too high, so any transitions from them begin too low, in a true metal by some tenths of an eV.", "The lowest plasmon is taken as the first energy at which ε₁ rises through zero with an ε₂ under 2, or under 5 if that zero is sharp."], "values": {"unscreened_plasma_energy_of_free_electrons_eV": 1.74, "lowest_plasmon_eV": null, "interband_onset_eV": null, "reflectance_percent": {"450 nm": 41, "550 nm": 43, "633 nm": 41, "650 nm": 41}, "permittivity_at_633_nm": {"ε1": 4.7, "ε2": 12}, "interband_ε2": {"0.5 eV": 19, "0.75 eV": 19, "1 eV": 34, "1.25 eV": 29, "1.5 eV": 18, "2 eV": 13, "3 eV": 12, "5 eV": 7.5}, "colour_CIELAB": {"L*": 71, "a*": -1, "b*": 1, "C*": 1}, "sunlight_absorbed_by_an_opaque_piece_percent": 52, "daylight_through_a_10_nm_film_percent": 33, "absorption_of_a_small_sphere_in_water_um2_per_um3": {"400 to 700 nm": 16, "700 to 1350 nm": 6.5}, "mean_interband_ε2_from_800_to_2500_nm": 25}, "structure": {"cell": {"a": 7.284}, "sites": [["Pd", "12d", 0.125, 0.1946, 0.4446], ["Ag", "8c", 0.0586, 0.0586, 0.0586], ["S", "4a", 0.375, 0.375, 0.375]], "relaxed_in": "r²SCAN", "starting_structure": "a calculated one from the Materials Cloud three-dimensional crystals database, as copied in the data set Massive Atomic Diversity"}, "ground_state": {"method": "r²SCAN", "program": "dft", "energy_above_hull_meV_per_atom": 0, "magnetic_order": "none"}, "notes_on_the_results": {"notes": ["The mean ε₁ first rises through zero at 0.53 eV, but with an ε₂ of 19 that is too damped to count as a plasmon. The mean ε has no plasmon up to 24 eV.", "Up to 8 eV, the mean ε₂ of the transitions between bands has a local peak of 34 at 1.0 eV. It is already over 1 at 0.3 eV, the lowest energy that is looked at, so no onset is given.", "The absorption of a small sphere of it in water has no strong, clear peak between 0.5 and 5 eV, but rises to 60 μm² per μm³ by 5 eV. The sphere's plasmon needs ε₁ near −3.5 and a small ε₂."]}, "run_times": {"this_property": ["r²SCAN single point with independent-particle optics (24 atoms, 256 k-points, 176 empty bands): 51 min on 16 vCPUs (AMD EPYC)."]}}